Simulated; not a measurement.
{"formula": "SnF4", "space_group": "I4/mmm", "property": "surface energy and band edges", "of": {"face": "(0 0 1)", "termination": "half a plane of F, with SnF2 at 1.89 Å beneath it as cut"}, "method": {"name": "r²SCAN+rVV10 on a slab, with HSE06 for the band edges that are marked so", "program": "dft", "known_error": "In our tests on ten faces, ionisation energies were on average 0.4 eV off in HSE06 and 0.8 in r²SCAN, and up to 1.1 and 1.7 too low (MgO), and seven faces' affinities 0.3 and 0.4 eV off on average, and up to 0.9 and 1.2; the surface energy is untested."}, "notes": ["Layers, chains or molecules can stay where the learned potential left them, with forces under the limit, so the outer atoms' moves are unsure.", "The cut leaves half of one plane on each side, and a face that ends in a whole plane can have very different values.", "The cut breaks no bond between nearest neighbours.", "The slab is bare and stoichiometric. A learned potential (PET-OMat) chose its cut and starting positions, from which r²SCAN+rVV10 relaxed it, with its middle held. A reconstruction may have been missed.", "The values leave out spin–orbit coupling.", "The remaining notes are on the crystal's structure and ground state.", "The gap of a halide in r²SCAN+rVV10 is typically 25 to 35% too narrow, by our tests."], "caution": "The crystal's structure or ground state is in some doubt; see the notes after the results.", "structure": {"cell": {"a": 4.062, "c": 7.67}, "sites": [["Sn", "2a", 0, 0, 0], ["F", "4c", 0, 0.5, 0], ["F", "4e", 0, 0, 0.2462]], "relaxed_in": "r²SCAN+rVV10", "starting_structure": "a measured one from the Crystallography Open Database", "slab": {"atoms": 30, "thickness_A": 23.0, "surface_cell": {"a": 4.06, "b": 4.06, "gamma": 90.0}}}, "values": {"surface_energy_J_per_m2": 0.29, "cleavage_energy_meV_per_A2": 35.9, "ionisation_energy_eV": 11.35, "electron_affinity_eV": 7.16, "ionisation_energy_hse06_eV": 12.58, "electron_affinity_hse06_eV": 6.91, "gap_at_face_eV": 4.2, "tensile_surface_stress_averaged_over_directions_N_per_m": -0.4, "outer_atoms_move_out_from_slab_middle_A": {"F": -0.02}}, "ground_state": {"method": "r²SCAN+rVV10", "program": "dft", "energy_above_hull_meV_per_atom": 0, "magnetic_order": "none"}, "notes_on_the_results": {"notes": ["The remaining notes are on the crystal's structure and ground state.", "Learned potentials relaxed some other structures of this formula and put them higher, and DFT didn't calculate them, so one may still be lower."]}, "run_times": {"this_property": ["The learned potential PET-OMat, first guess at the structure, which DFT may not use (5 atoms): 12 s on 4 vCPUs (Intel Xeon).", "The learned potential PET-OMat, screening and relaxations of candidate slabs (at most 128 atoms, 12 faces): 4.6 min on 16 vCPUs (AMD EPYC).", "r²SCAN+rVV10 relaxation in a fixed cell (20 atoms, 16 k-points, cell with vacuum, 5 steps): 18 s on 4 vCPUs (AMD EPYC).", "r²SCAN+rVV10 relaxation in a fixed cell (30 atoms, 16 k-points, cell with vacuum, 3 steps): 11 s on 16 vCPUs (AMD EPYC).", "r²SCAN+rVV10 single point, 4 runs: from 5 s (5 atoms, 175 k-points) to 18 s (30 atoms, 25 k-points, cell with vacuum) on 4 vCPUs (AMD EPYC), summing to 41 s.", "r²SCAN+rVV10 single point with band energies (30 atoms, 25 k-points, bands at 23 k-points, cell with vacuum): 13 s on 16 vCPUs (AMD EPYC).", "r²SCAN+rVV10 single point with band energies, 2 runs (5 atoms, bands at 1 k-point): 5 s (75 k-points) and 5 s (5×5×5 k-mesh) on 4 vCPUs (AMD EPYC).", "HSE06 single point with band energies (5 atoms, 75 k-points, bands at 1 k-point): 5 s on 16 vCPUs (AMD EPYC).", "HSE06 single point (20 atoms, 9 k-points, cell with vacuum): 29 s on 16 vCPUs (AMD EPYC).", "Together these used 94 vCPU-minutes."]}}